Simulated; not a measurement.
{"material": "Immm CsS(011) on P-3m1 CaMg₂Sb₂(0001)", "family": "junctions of semiconductors and insulators", "design": {"substrate": "CaMg2Sb2", "film": "CsS", "fit": 1}, "method": "One abrupt interface between two stoichiometric slabs in vacuum, at 0 K, with the film strained to the substrate. Indices are on the axes of each space group's standard setting. Each crystal was relaxed beforehand in r²SCAN+rVV10 in VASP. The learned potential PET-MAD ranked its faces and endings, and with D3 chose the arrangement, and but for magnetic metals and some other magnets set the film's thinning and inner displacements and each slab's far face, which DFT holds as they are. r²SCAN+rVV10 in our DFT code (PAW, 480 eV, dipole correction) relaxed up to 6 Å on each side of the interface, and the same atoms of each slab alone, for up to three pairs of endings. The values are those of the pair with the highest work of separation less the cost of its two cuts, which is the potential's less what the bare slabs gain in DFT. Band edges are those of the unstrained bulk crystals in HSE06, plus any spin–orbit shift from r²SCAN in VASP, lined up by the atoms' potentials in each slab's middle, and followed to the interface along any field there.", "check_against_measurements": {"summary": "The valence offsets were compared with published measurements on 103 pairs, whatever face was measured, and the conduction offsets on 40, many of them derived from measured gaps. They were 0.91 and 0.93 eV off (root mean square). Half of the valence offsets were within 0.38 eV, but 19 missed by over 1 eV, and the worst by 3.9 eV. Sorted afterwards, those with a face that is said to be made neutral by a partly filled plane, or with a warning of a field, did no better than predicting no change, and those with a gap of over 6 eV were about 1.2 eV off. The work and the dipole are unchecked. About a fifth of the library was added after this comparison: most of its magnets, ordered alloys and semimetals, every crystal of over 24 atoms, and those with Pr, Nd or a noble gas.", "properties": {"valence offset": {"bar": "missed, with a mean error in a change of 0.92 eV, against a bar of 0.35 and 1.76 for predicting no change", "least_change_taken_as_resolved": "0.95 eV"}, "conduction offset": {"bar": "missed, with a mean error in a change of 0.70 eV, against a bar of 0.35 and 1.42 for predicting no change", "least_change_taken_as_resolved": "0.95 eV"}}}, "known_limit": "Our DFT code often warns that a k-mesh, which is shifted off Γ, lacks the crystal's symmetry. For 107 bulk crystals with that warning, the HSE06 gaps were within 0.1 eV of VASP's. Its effect on the slabs is untested.", "warnings": ["Nothing tests how far the two crystals would react in time, or whether this interface could be grown. Other faces, endings or oxygen contents can give very different values."], "caution": "Some of these results are doubtful; see the notes after them.", "substrate": {"formula": "CaMg2Sb2", "space_group": "P-3m1", "lattice_lengths_A": [4.652, 4.652, 7.538], "face": "(0001)", "cells_in_the_ending": 1, "outer_planes_before_relaxing": "Mg, Sb at 0.9 Å, Ca at 2.8 Å", "on_the_relaxed_bare_face": "each element's outermost atom lies at a depth of 0.0 Å for Mg, 0.6 Å for Sb and 2.6 Å for Ca", "hse06_gap_eV": 1.17, "r2scan_rvv10_gap_without_spin_orbit_coupling_eV": 1.15, "spin_orbit_coupling_included": true, "bare_ionisation_energy_eV": 3.88, "bare_electron_affinity_eV": 2.71}, "film": {"formula": "CsS", "space_group": "Immm", "lattice_lengths_A": [5.132, 7.331, 8.886], "face": "(011)", "cells_in_the_ending": 1, "outer_planes_before_relaxing": "Cs, S at 0.5 Å, S at 2.1 Å, Cs at 2.7 Å", "on_the_relaxed_bare_face": "each element's outermost atom lies at a depth of 0.0 Å for Cs and 0.6 Å for S", "note": "The lattice lengths are the unstrained crystal's, and the bare levels the strained film's.", "hse06_gap_eV": 2.7, "r2scan_rvv10_gap_without_spin_orbit_coupling_eV": 1.91, "spin_orbit_coupling_included": true, "bare_ionisation_energy_eV": 3.22, "bare_electron_affinity_eV": 0.52}, "fit": "4 cells of CsS(011) on 6 of CaMg₂Sb₂(0001), with [31-1] along [11-20], in 112.4 Å² and 154 atoms; the film is strained by −0.8% and −4.2% in the plane and +2.1% along its normal", "values": {"valence_offset_eV": -1.22, "conduction_offset_eV": 0.31, "work_of_separation_J_per_m2": 0.3, "shortest_distance_across_A": 2.68, "interface_dipole_eV": -1.88, "alignment": "straddling (type I), with the lower conduction edge in CaMg₂Sb₂ and the higher valence edge in CaMg₂Sb₂"}, "standard_errors": {}, "definitions": {"valence_offset_eV": "The film's valence edge less the substrate's.", "conduction_offset_eV": "The film's conduction edge less the substrate's.", "work_of_separation_J_per_m2": "The energy to part the interface into two relaxed slabs, with the film still strained.", "shortest_distance_across_A": "The shortest distance between an atom of the substrate and one of the film.", "interface_dipole_eV": "How far joining raises the film's levels against the substrate's, from where a common vacuum level puts them."}, "search": ["the learned potential PET-MAD, with D3's dispersion, relaxed 32 placings, and has a work of separation of 0.36 J/m² for this one", "CaMg₂Sb₂ ends, before relaxing and in one cell of its face, in Mg, Sb at 0.9 Å, Ca at 2.8 Å", "CsS ends, before relaxing and in one cell of its face, in Cs, S at 0.5 Å, S at 2.1 Å, Cs at 2.7 Å"], "other_endings": [], "bonding": "shortest distance across 2.68 Å (S–Mg, the film's atom first); contacts within 1.17 times their covalent radii and 0.7 Å of both atoms' shortest: S–Mg 2.7 per nm² at 2.68–2.73 Å, Cs–Mg 2.7 per nm² at 3.41–3.98 Å, Cs–Sb 4.4 per nm² at 3.71–4.06 Å", "structure": {"cell_A": [[-9.304, 0.0, 0.0], [2.326, -12.086, 0.0], [0.0, 0.0, 56.0]], "symbols": "Mg Sb Ca Sb Mg Mg Sb Ca Sb Mg Mg Sb Ca Sb Mg Mg Sb Ca Sb Mg Mg Sb Ca Sb Mg Mg Sb Ca Sb Mg Mg Sb Ca Sb Mg Mg Sb Ca Sb Mg Mg Sb Ca Sb Mg Mg Sb Ca Sb Mg Mg Sb Ca Sb Mg Mg Sb Ca Sb Mg Mg Sb Ca Sb Mg Mg Sb Ca Sb Mg Mg Sb Ca Sb Mg Mg Sb Ca Sb Mg Mg Sb Ca Sb Mg Mg Sb Ca Sb Mg Cs S S Cs Cs S S Cs Cs S S Cs Cs S S Cs Cs S S Cs Cs S S Cs Cs S S Cs Cs S S Cs Cs S S Cs Cs S S Cs Cs S S Cs Cs S S Cs Cs S S Cs Cs S S Cs Cs S S Cs Cs S S Cs", "substrate_atoms": 90, "positions_from_the_learned_potential_A": [[-2.33, -6.71, 6.69], [-4.65, -5.37, 7.29], [-4.65, -8.06, 9.24], [-2.33, -6.71, 11.07], [-4.65, -5.37, 12.0], [-2.33, -6.71, 13.98], [-4.65, -5.37, 14.9], [-4.65, -8.06, 16.76], [-2.33, -6.71, 18.61], [-4.65, -5.37, 19.54], [-2.33, -6.71, 21.51], [-4.66, -5.4, 22.4], [-4.62, -8.1, 24.41], [-2.26, -6.92, 26.25], [-4.31, -5.18, 27.19], [-4.65, -2.68, 6.69], [-6.98, -1.34, 7.29], [-6.97, -4.03, 9.24], [-4.65, -2.69, 11.07], [-6.98, -1.34, 12.0], [-4.65, -2.69, 13.98], [-6.98, -1.34, 14.9], [-6.98, -4.03, 16.76], [-4.65, -2.69, 18.61], [-6.98, -1.34, 19.54], [-4.65, -2.69, 21.51], [-6.97, -1.32, 22.41], [-6.85, -3.94, 24.21], [-4.78, -2.6, 26.21], [-7.32, -1.41, 27.2], [-6.98, -6.71, 6.69], [-0.0, -5.37, 7.29], [0.0, -8.06, 9.24], [-6.98, -6.71, 11.07], [-0.0, -5.37, 12.0], [-6.98, -6.71, 13.98], [-0.0, -5.37, 14.9], [-0.0, -8.06, 16.76], [-6.98, -6.71, 18.61], [-0.0, -5.37, 19.54], [-6.98, -6.71, 21.51], [-0.0, -5.39, 22.5], [0.0, -8.22, 24.21], [-6.76, -6.5, 26.15], [0.03, -5.45, 25.84], [-0.0, -2.68, 6.69], [-2.33, -1.34, 7.29], [-2.32, -4.03, 9.24], [-0.0, -2.69, 11.07], [-2.33, -1.34, 12.0], [-0.0, -2.69, 13.98], [-2.33, -1.34, 14.9], [-2.33, -4.03, 16.76], [-0.0, -2.69, 18.61], [-2.33, -1.34, 19.54], [-0.0, -2.69, 21.51], [-2.34, -1.33, 22.45], [-2.49, -4.04, 24.19], [-0.07, -2.71, 25.89], [-2.36, -1.35, 26.39], [-0.0, -10.74, 6.69], [-2.33, -9.4, 7.29], [-2.32, -12.08, 9.24], [-0.0, -10.74, 11.07], [-2.33, -9.4, 12.0], [-0.0, -10.74, 13.98], [-2.33, -9.4, 14.9], [-4.65, 0.0, 16.76], [-0.0, -10.74, 18.61], [-2.33, -9.4, 19.54], [-0.0, -10.74, 21.51], [-2.35, -9.4, 22.42], [-2.46, -11.99, 24.35], [0.14, -10.71, 26.07], [-2.14, -9.75, 27.27], [-4.65, -10.74, 6.69], [-6.98, -9.4, 7.29], [-6.97, -12.08, 9.24], [-4.65, -10.74, 11.07], [-6.98, -9.4, 12.0], [-4.65, -10.74, 13.98], [-6.98, -9.4, 14.9], [0.0, 0.0, 16.76], [-4.65, -10.74, 18.61], [-6.98, -9.4, 19.54], [-4.65, -10.74, 21.51], [-6.95, -9.4, 22.42], [-6.87, -12.03, 24.28], [-4.74, -10.73, 26.55], [-7.05, -9.04, 27.17], [-0.49, -4.32, 49.31], [-1.23, -7.6, 48.69], [-2.05, -6.5, 47.09], [-3.92, -3.75, 46.48], [-1.93, -6.66, 43.54], [-3.8, -3.91, 42.93], [0.59, -5.86, 41.34], [-1.28, -3.11, 40.73], [0.71, -6.01, 37.77], [-1.15, -3.26, 37.16], [-2.0, -2.19, 35.57], [-2.71, -5.48, 34.96], [-1.8, -2.37, 31.98], [-2.78, -5.55, 31.29], [-3.59, -4.49, 29.65], [-0.07, -4.99, 29.2], [0.67, -10.37, 49.31], [-2.39, -1.56, 48.69], [-3.21, -0.46, 47.09], [-2.76, -9.79, 46.48], [-3.09, -0.62, 43.54], [-2.63, -9.96, 42.93], [1.76, -11.9, 41.34], [-0.12, -9.15, 40.73], [1.88, -12.06, 37.77], [0.01, -9.31, 37.16], [-0.83, -8.23, 35.57], [-1.54, -11.52, 34.96], [-0.76, -8.13, 32.06], [-1.37, -11.34, 31.63], [-2.29, -10.39, 29.96], [1.14, -11.34, 29.55], [-4.56, -7.35, 49.31], [-5.3, -10.62, 48.69], [-6.12, -9.52, 47.09], [-7.99, -6.77, 46.48], [-6.0, -9.69, 43.54], [-7.87, -6.94, 42.93], [-3.48, -8.88, 41.34], [-5.35, -6.13, 40.73], [-3.36, -9.04, 37.77], [-5.22, -6.29, 37.16], [-6.07, -5.21, 35.57], [-6.78, -8.5, 34.96], [-6.08, -5.56, 31.97], [-6.86, -8.88, 31.42], [-7.54, -8.04, 29.59], [-4.29, -7.88, 29.42], [-5.72, -1.3, 49.31], [-6.46, -4.58, 48.69], [-7.28, -3.48, 47.09], [-9.16, -0.73, 46.48], [-7.16, -3.64, 43.54], [-9.03, -0.89, 42.93], [-4.64, -2.84, 41.34], [-6.51, -0.09, 40.73], [-4.52, -2.99, 37.77], [-6.39, -0.24, 37.16], [-4.9, -11.25, 35.57], [-7.94, -2.46, 34.96], [-4.79, -11.44, 32.08], [-7.73, -2.68, 31.46], [-8.38, -1.8, 29.65], [-5.04, -1.58, 29.76]], "relaxed_positions_A": [[-2.33, -6.71, 6.69], [-4.65, -5.37, 7.29], [-4.65, -8.06, 9.24], [-2.33, -6.71, 11.07], [-4.65, -5.37, 12.0], [-2.33, -6.71, 13.98], [-4.65, -5.37, 14.9], [-4.65, -8.06, 16.76], [-2.33, -6.71, 18.61], [-4.65, -5.37, 19.54], [-2.33, -6.71, 21.51], [-4.66, -5.4, 22.41], [-4.62, -8.08, 24.41], [-2.26, -6.9, 26.26], [-4.31, -5.17, 27.2], [-4.65, -2.68, 6.69], [-6.98, -1.34, 7.29], [-6.97, -4.03, 9.24], [-4.65, -2.69, 11.07], [-6.98, -1.34, 12.0], [-4.65, -2.69, 13.98], [-6.98, -1.34, 14.9], [-6.98, -4.03, 16.76], [-4.65, -2.69, 18.61], [-6.98, -1.34, 19.54], [-4.65, -2.69, 21.51], [-6.97, -1.33, 22.42], [-6.83, -3.95, 24.23], [-4.78, -2.59, 26.22], [-7.28, -1.41, 27.18], [-6.98, -6.71, 6.69], [-0.0, -5.37, 7.29], [0.0, -8.06, 9.24], [-6.98, -6.71, 11.07], [0.0, -5.37, 12.0], [-6.98, -6.71, 13.98], [0.0, -5.37, 14.9], [0.0, -8.06, 16.76], [-6.98, -6.71, 18.61], [0.0, -5.37, 19.54], [-6.98, -6.71, 21.51], [0.0, -5.38, 22.52], [-0.01, -8.23, 24.21], [-6.75, -6.51, 26.23], [0.05, -5.46, 25.86], [-0.0, -2.68, 6.69], [-2.33, -1.34, 7.29], [-2.32, -4.03, 9.24], [0.0, -2.69, 11.07], [-2.33, -1.34, 12.0], [0.0, -2.69, 13.98], [-2.33, -1.34, 14.9], [-2.33, -4.03, 16.76], [0.0, -2.69, 18.61], [-2.33, -1.34, 19.54], [0.0, -2.69, 21.51], [-2.34, -1.33, 22.46], [-2.49, -4.04, 24.21], [-0.07, -2.71, 25.95], [-2.35, -1.35, 26.42], [-0.0, -10.74, 6.69], [-2.33, -9.4, 7.29], [-2.32, -12.08, 9.24], [0.0, -10.74, 11.07], [-2.33, -9.4, 12.0], [0.0, -10.74, 13.98], [-2.33, -9.4, 14.9], [-4.65, 0.0, 16.76], [0.0, -10.74, 18.61], [-2.33, -9.4, 19.54], [0.0, -10.74, 21.51], [-2.35, -9.4, 22.43], [-2.45, -12.0, 24.34], [0.14, -10.72, 26.09], [-2.13, -9.68, 27.21], [-4.65, -10.74, 6.69], [-6.98, -9.4, 7.29], [-6.97, -12.08, 9.24], [-4.65, -10.74, 11.07], [-6.98, -9.4, 12.0], [-4.65, -10.74, 13.98], [-6.98, -9.4, 14.9], [0.0, 0.0, 16.76], [-4.65, -10.74, 18.61], [-6.98, -9.4, 19.54], [-4.65, -10.74, 21.51], [-6.95, -9.4, 22.43], [-6.87, -12.03, 24.28], [-4.72, -10.72, 26.56], [-7.05, -9.08, 27.16], [-0.49, -4.35, 49.31], [-1.23, -7.63, 48.7], [-2.04, -6.52, 47.1], [-3.92, -3.77, 46.49], [-1.93, -6.69, 43.55], [-3.8, -3.94, 42.94], [0.59, -5.89, 41.35], [-1.28, -3.14, 40.73], [0.71, -6.04, 37.78], [-1.15, -3.29, 37.17], [-2.0, -2.21, 35.57], [-2.71, -5.51, 34.96], [-1.81, -2.36, 31.96], [-2.8, -5.54, 31.34], [-3.59, -4.48, 29.68], [-0.09, -5.02, 29.23], [0.67, -10.39, 49.31], [-2.39, -1.58, 48.7], [-3.21, -0.48, 47.1], [-2.76, -9.82, 46.49], [-3.09, -0.65, 43.55], [-2.63, -9.98, 42.94], [1.76, -11.93, 41.35], [-0.12, -9.18, 40.73], [1.88, -12.08, 37.78], [0.01, -9.33, 37.17], [-0.83, -8.26, 35.57], [-1.54, -11.55, 34.96], [-0.75, -8.1, 32.04], [-1.39, -11.32, 31.7], [-2.27, -10.39, 30.01], [1.13, -11.35, 29.61], [-4.56, -7.37, 49.31], [-5.3, -10.65, 48.7], [-6.11, -9.55, 47.1], [-7.99, -6.8, 46.49], [-6.0, -9.71, 43.55], [-7.87, -6.96, 42.94], [-3.48, -8.91, 41.35], [-5.35, -6.16, 40.73], [-3.36, -9.06, 37.78], [-5.22, -6.31, 37.17], [-6.07, -5.24, 35.57], [-6.78, -8.53, 34.96], [-6.12, -5.55, 31.91], [-6.87, -8.87, 31.46], [-7.53, -8.05, 29.61], [-4.3, -7.89, 29.44], [-5.72, -1.33, 49.31], [-6.46, -4.61, 48.7], [-7.28, -3.5, 47.1], [-9.16, -0.75, 46.49], [-7.16, -3.67, 43.55], [-9.03, -0.92, 42.94], [-4.64, -2.86, 41.35], [-6.51, -0.11, 40.73], [-4.52, -3.02, 37.78], [-6.39, -0.27, 37.17], [-4.9, -11.28, 35.57], [-7.94, -2.49, 34.96], [-4.81, -11.42, 32.04], [-7.75, -2.64, 31.52], [-8.37, -1.87, 29.64], [-5.02, -1.56, 29.78]], "largest_force_eV_per_A": 0.043}, "notes_on_the_results": {"warnings": ["The joined cell has rearranged, moving an atom of Mg in CaMg₂Sb₂ by 1.2 Å, and another search could end elsewhere.", "The calculated cell of CsS differs in shape from its measured one by over 5%, so the fit and the strains may not be the real crystal's."]}, "run_times": ["structure search with the learned potential PET-MAD and D3 (154 atoms): 238 s on 16 vCPUs (AMD EPYC).", "r²SCAN+rVV10 potentials and edges of a bulk crystal in our DFT code, 2 runs (4 to 5 atoms): 5 to 6 s each on 16 vCPUs (AMD EPYC, Intel Xeon).", "HSE06 band edges of a bulk crystal in our DFT code, 2 runs (4 to 5 atoms): 7 s each on 16 vCPUs (AMD EPYC).", "r²SCAN+rVV10 relaxation of a slab in our DFT code, 3 runs (64 to 154 atoms): 59 to 475 s each on 16 vCPUs (Intel Xeon).", "r²SCAN+rVV10 single point of a slab in our DFT code, 3 runs (64 to 154 atoms): 40 to 182 s each on 16 vCPUs (Intel Xeon)."]}